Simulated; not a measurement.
{"formula": "MgGa2O4", "space_group": "Imma", "property": "point defect", "of": {"defect": "interstitial H"}, "method": {"name": "r²SCAN supercell at one k-point, searched from several starting structures in PBEsol, corrected for its size, and set against HSE06's band edges", "program": "VASP 6.6.1, with our DFT code for the band edges and the permittivity, and pydefect 0.10.1 for the correction", "known_error": "Hydrogen's levels were 0.07 eV from measured ones on average in eight semiconductors, though in wide gaps it came out deep where a shallow state is also seen; formation energies were 0.5 eV off for Schottky and Frenkel pairs, nearly all in halides, and a like calculation of neutral oxygen vacancies was 0.8 eV off."}, "notes": ["Charges from +1 to −1 were calculated, in a supercell of 84 atoms whose images lie 10.1 Å apart. There, at one mean-value k-point, away from Γ, VASP relaxed twelve defect structures with PBEsol, and then, with r²SCAN, the best at each charge that the defect held. A relaxation stops, often at its first step in the second functional, once it is predicted to gain under 4 meV more in the first or 8 meV in the second, and that gain is counted. One that runs out of steps may have up to 50 meV left. The size correction (after Kumagai and Oba) uses a static permittivity of 9.1 to 10.5 by axis.", "Only its likeliest places were calculated, so a lower one may have been missed. Only the nearest neighbours are listed, so longer bonds may be left out. HSE06 often makes so wide a gap too narrow, by a few tenths of an eV or, in the widest, by over 2 eV, so levels may lie further from one edge or both than is given, and one just inside the true gap may be missed. The edges' error also passes into the formation energies of charged states, and of those with a shallow or localised carrier.", "The remaining notes are on the crystal's structure and ground state.", "The gap in r²SCAN is typically 20 to 30% too narrow, by our tests."], "caution": "The crystal's structure or ground state is in some doubt; see the notes after the results.", "values": {"host_band_gap_eV": 4.55, "stable_charges": [1, -1], "transition_levels": [{"charges": "+1/-1", "above_valence_band_eV": 4.15, "below_conduction_band_eV": 0.4}], "formation_energy_with_fermi_level_at_valence_band_top_eV": {"+1": -1.63, "-1": 6.67}, "formation_energy_with_fermi_level_in_mid_gap_eV": 0.64, "growth_for_these_energies": {"favours_the_defect": "most", "chemical_potentials_from_elements_at_0_K_eV": {"H": -0.71}, "in_equilibrium_with": ["H₂ gas at 1000 K and 1 bar"]}}, "structure": {"cell": {"a": 5.814, "b": 5.898, "c": 8.241}, "sites": [["Mg", "4c", 0.25, 0.25, 0.25], ["Ga", "4a", 0, 0, 0], ["Ga", "4e", 0, 0.25, 0.6347], ["O", "8h", 0, 0.009, 0.2375], ["O", "8i", 0.2359, 0.25, 0.0003]], "relaxed_in": "r²SCAN", "starting_structure": "a calculated one from the Materials Project"}, "ground_state": {"method": "r²SCAN", "program": "our DFT code", "energy_above_hull_meV_per_atom": 6, "magnetic_order": "none"}, "notes_on_the_results": {"notes": ["Aligned by the mean electrostatic potential, HSE06's valence-band top lies 0.83 eV below r²SCAN's, and its conduction-band bottom 0.28 eV above r²SCAN's, whose gap is 3.44 eV with the supercell's settings. Unless it is said below, a deep level stays put while those edges move, so its depth changes by that edge's shift.", "The level (+1/−1) takes more than one electron at once (negative U), and there the charge 0 lies 0.36 eV higher by a hydrogen-like estimate.", "At a charge of +1, it has 1 O at 1.05 Å. At a charge of −1, it has 2 Ga at 1.66 Å.", "H₂ is taken as no richer than at 1000 K and 1 bar, and all else is at 0 K. Steam and hydrogen's other gaseous compounds are counted only as solids at 0 K, so in a crystal that hydrogen reduces easily the true formation energy is higher. With the Fermi level less than 1.63 eV above the valence-band top its energy is below zero, so it would form until it had pushed the Fermi level back.", "The remaining notes are on the crystal's structure and ground state.", "The crystal lies 6 meV per atom above another structure of this formula, one from OQMD in space group P4_122."]}, "run_times": {"this_property": ["Our DFT code, r²SCAN single point (14 atoms, 4×4×4 k-mesh): 5 s on 4 vCPUs (Intel Xeon 6975P-C).", "Our DFT code, HSE06 single point with band energies (14 atoms, 48 k-points, bands at 1 k-point): 23 s on 16 vCPUs (AMD EPYC).", "Our DFT code, r²SCAN single point with band energies (14 atoms, 5×5×5 k-mesh, bands at 4 k-points): 8 s on 4 vCPUs (AMD EPYC).", "Our DFT code, r²SCAN DFPT Γ-point phonons, permittivity and Born charges with their ground state (14 atoms, 4×4×4 k-mesh, further k-points of its own for the field's response): 25 s on 16 vCPUs (AMD EPYC).", "pydefect, finite-size charge corrections, 15 runs: 2 to 4 s each on 4 vCPUs (AMD EPYC), summing to 38 s.", "Its runs, timed or not, include those on the perfect crystal, and any on an element, but not those behind its hull of competing phases."]}}